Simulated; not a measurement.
{"formula": "Hf6CoZn5", "space_group": "Immm", "property": "electric field gradients and quadrupole couplings", "method": {"name": "r²SCAN", "program": "dft", "known_error": "In our tests on 74 crystals, none a known magnet or with a U, 83 quadrupole couplings lay typically 10% from the measured ones, but small ones can be far off, and in four salts with nearly degenerate d orbitals Fe's Mössbauer splittings were mostly 1.6 to 3 times too large."}, "notes": ["The gradients are for atoms at rest. Vzz is the tensor's principal value of largest size. A coupling is the size of eQVzz/h, for the isotope's tabulated quadrupole moment Q (Stone, IAEA, INDC(NDS)-0833, 2021). A site's number counts its element's sites in the structure's order.", "Spin–orbit coupling is left out, which can move the gradients at and beside Hf. In our tests it moved some heavy elements' by next to nothing, and Bi's in Bi₂Se₃ by over half.", "The gradients are those of the magnetic state, whose order, uneven filling of the orbitals or slight distortion can give a site a gradient or an asymmetry that the structure's symmetry forbids. Where it makes a site's atoms differ, the largest is given. An NQR line leaves out the hyperfine field of that order, which would split it.", "The remaining notes are on the crystal's structure and ground state.", "r²SCAN puts the magnetic metals Cr, Fe and Co too low in energy beside many of their compounds, so one that has been made can seem unstable, most of all where that element is among its competing phases.", "r²SCAN can give a metal moments that are too large, or that the real one lacks, and can choose the wrong order."], "caution": "Some of these results are doubtful; see the notes after them.", "values": {"sites": {"Hf1": {"Vzz_1e21_V_per_m2": -6.75, "asymmetry": 0.23, "isotope": "177Hf", "quadrupole_coupling_size_MHz": 550, "highest_NQR_line_MHz": 117}, "Hf2": {"Vzz_1e21_V_per_m2": -4.17, "asymmetry": 0.39, "isotope": "177Hf", "quadrupole_coupling_size_MHz": 340, "highest_NQR_line_MHz": 71.6}, "Co": {"Vzz_1e21_V_per_m2": 0.44, "asymmetry": 0.69, "Vzz_axis": "at 30° to its shortest bond (to Hf)", "isotope": "59Co", "quadrupole_coupling_size_MHz": 4.51, "highest_NQR_line_MHz": 0.917}, "Zn1": {"Vzz_1e21_V_per_m2": 0.74, "asymmetry": 0.87, "isotope": "67Zn", "quadrupole_coupling_size_MHz": 2.2, "highest_NQR_line_MHz": 0.593}, "Zn2": {"Vzz_1e21_V_per_m2": -0.51, "asymmetry": 0.39, "isotope": "67Zn", "quadrupole_coupling_size_MHz": 1.51, "highest_NQR_line_MHz": 0.442}, "Zn3": {"Vzz_1e21_V_per_m2": 0.19, "asymmetry": 0.27, "isotope": "67Zn", "quadrupole_coupling_size_MHz": 0.554, "highest_NQR_line_MHz": 0.164}}}, "structure": {"cell": {"a": 4.623, "b": 6.529, "c": 13.841}, "sites": [["Hf", "4g", 0, 0.2436, 0], ["Hf", "8l", 0, 0.2536, 0.336], ["Co", "2b", 0, 0.5, 0.5], ["Zn", "2c", 0.5, 0.5, 0], ["Zn", "4i", 0, 0, 0.1687], ["Zn", "4j", 0.5, 0, 0.3334]], "relaxed_in": "r²SCAN", "starting_structure": "a calculated one from the Alexandria database"}, "ground_state": {"method": "r²SCAN", "program": "dft", "energy_above_hull_meV_per_atom": 23, "magnetic_order": "antiferromagnetic"}, "notes_on_the_results": {"notes": ["At Co, a coarser mesh of k-points changes the gradient by 6%.", "By Löwdin's projections, Co's d orbitals hold 7.70 electrons, and dxy + dx²−y² − (dxz + dyz)/2 − dz² is +0.01, with z along the axis of Vzz. These counts move charge from anions to cations, so they compare only between sites with like neighbours, and to about 0.03 electron. A positive imbalance makes Vzz more positive, but uneven p orbitals, which aren't counted, often outweigh it.", "At Hf1, Hf2, Zn1, Zn2 and Zn3, a coarser mesh of k-points may change the gradient by up to a quarter, or by 0.04 × 10²¹ V/m² where it is small.", "Where the asymmetry is near 1, Vzz's sign and axis say little."]}, "run_times": {"this_property": ["r²SCAN single point with electric field gradients, 2 runs (24 atoms, spin-polarised): 2.4 min (288 k-points) and 7.5 min (525 k-points) on 16 vCPUs (Intel Xeon).", "r²SCAN single point (24 atoms, 240 k-points, spin-polarised): 4.2 min on 16 vCPUs (Intel Xeon).", "Together these used 3.8 vCPU-hours."]}}